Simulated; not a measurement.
{"material": "amorphous SiO₂/largely crystalline HfO₂ with an oxide layer of 50% La and 50% Mo", "family": "dipole layers between amorphous silica and largely crystalline hafnia", "design": {"dopant": "La", "codopant": "Mo", "share": 50}, "added_cations_1e14_per_cm2": {"La": 3.63, "Mo": 3.63}, "method": "Learned potentials made this structure. NEP89 quenched the two films, and PET-MAD relaxed them, and then, with every mass set to 25 u, melted the middle of the stack at 5000 K, held it at 3200 K for 4.5 ps, cooled it to 1400 K in 9 ps and then to 100 K, and relaxed it. r²SCAN at 500 eV (PAW, Γ point, dipole correction) then relaxed it for up to 12 steps, towards 0.12 eV/Å. Atoms tagged 0 stayed where the potentials put them, and those tagged 2 moved as one body. The undoped stacks' and crystalline oxides' values were calculated beforehand in the DFT code, with the same PAW files. A threshold shift is the vacuum step of a blank, which is the same stack with a layer of HfO₂, less this stack's.", "check_against_measurements": "This method missed its check: for six elements, differences between mean shifts were 0.32 V off, where 0.25 was allowed and predicting no change gives 0.44. That supports a large change's direction, and not its size. The other quantities are unchecked. No measured shift was compared for Mo.", "limits": "There is no silicon channel, gate metal or fixed charge, and the layer was put at the interface by hand. The potentials have no explicit long-range electrostatics. PET-MAD's energies favour large dipoles more than r²SCAN's do, so it probably exaggerates differences between layers. The slab's free faces can set its gap. The melt's height is fixed by an assumed volume for each oxide, which the added thickness mostly repeats.", "note": "This is one small glass. Its step scatters from glass to glass by 0.6 to 1.2 V, depending on the layer, so only the mean of many is a prediction. A state's shares are as the DFT code divides it among the atoms, and another division would give other shares.", "zero_of_the_shifts": "The blank only adds HfO₂ to HfO₂, which should shift nothing, yet its vacuum step lies 0.26 ± 0.05 V from that of the stack with no layer, for an unknown cause. So the zero of these shifts is unsure by about that much, and those from the blank were mostly more negative than the measured ones.", "threshold_shift_of_all_cells_V": {"mean": -0.446, "standard_error": 0.066, "cells": 127, "mean_from_the_stack_with_no_layer": -0.179}, "r2SCAN": {"vacuum_step_hafnia_less_silica_eV": -1.916, "slab_gap_eV": 2.88, "highest_filled_state_shares": {"Si": 0.02, "O": 0.95, "Hf": 0.0, "Mo": 0.0, "La": 0.02}, "lowest_empty_state_shares": {"Si": 0.0, "O": 0.37, "Hf": 0.03, "Mo": 0.57, "La": 0.03}, "threshold_shift_V": -0.486, "largest_force_left_eV_per_angstrom": 0.08, "dopants": {"La": {"effective_coordination_number": 6.24, "oxygen_bond_angstrom": 2.471, "share_of_its_oxygens_on_Si": 0.17, "share_of_its_oxygens_on_Hf": 0.52}, "Mo": {"effective_coordination_number": 4.33, "oxygen_bond_angstrom": 1.823, "share_of_its_oxygens_on_Si": 0.21, "share_of_its_oxygens_on_Hf": 0.37}}, "Si_O_Si_bridges": 45, "oxygens_on_one_Si": 6, "O_O_bonds": 0}, "structure_from_the_learned_potentials": {"cell_angstrom": [10.5, 10.5, 30.0], "elements": "Si O O O O O Si Si Si O O Si O O O O Si O Si O O Si Si O O O Si O O Si O O Si Si O Si O Si O O Si Si Si O O O O O Si O O O O O O O O O Si O O O Si O Si O Si O O O Si O Hf Hf Hf O O O O O O O O O O O O Hf Hf Hf O O Hf Hf Hf O Hf Hf O Hf Hf O O O O O Hf O O O Hf Hf O Hf O O O Hf O Hf O O O O O O O O Hf O O O O O O Hf Hf Hf O Hf O O O O O Mo O La O O O O O O O O O O O O O Mo La La O O Mo La O Mo", "tags": "11100010111010010101100000010100011110001100100101010010101101101001010122221122211221111112112221212121112211112111221221111222221221212221112211111111111111111111111111", "positions_angstrom": [[9.189, 5.641, 11.297], [9.049, 5.169, 9.745], [4.155, 10.236, 9.616], [1.648, 9.165, 5.513], [3.771, 7.743, 5.135], [7.476, 1.032, 5.776], [1.828, 1.884, 13.184], [8.667, 5.42, 8.189], [6.323, 5.476, 11.53], [1.659, 0.491, 12.412], [6.059, 4.147, 10.631], [5.131, 8.196, 5.922], [10.112, 9.48, 12.212], [7.151, 5.95, 8.069], [3.136, 3.356, 7.078], [6.338, 6.898, 10.731], [9.757, 3.975, 6.167], [7.811, 5.274, 12.12], [4.71, 3.02, 7.05], [3.867, 2.761, 10.836], [1.964, 4.081, 9.412], [0.182, 9.459, 6.129], [2.316, 7.725, 5.831], [6.136, 0.165, 7.798], [9.752, 8.157, 5.792], [8.655, 4.036, 7.355], [6.038, 0.501, 6.238], [2.023, 9.158, 10.87], [9.465, 2.635, 5.361], [2.6, 3.774, 10.885], [4.958, 1.707, 6.112], [1.26, 6.576, 5.412], [10.224, 6.617, 5.976], [3.607, 9.021, 10.568], [5.723, 1.314, 17.143], [5.332, 2.788, 10.164], [9.242, 7.771, 13.937], [5.891, 5.716, 7.08], [1.317, 1.88, 8.38], [0.708, 3.971, 6.884], [5.754, 0.073, 9.363], [3.601, 5.837, 12.82], [0.189, 0.71, 8.538], [9.818, 6.382, 7.548], [4.78, 8.888, 11.724], [0.458, 9.828, 7.705], [9.933, 0.17, 5.413], [6.108, 1.367, 10.328], [9.016, 1.282, 6.129], [1.727, 3.064, 12.059], [6.062, 6.858, 5.906], [0.105, 0.383, 10.113], [9.345, 1.273, 7.75], [4.539, 5.926, 7.972], [3.658, 7.6, 9.797], [2.402, 7.455, 7.441], [7.423, 8.764, 12.357], [9.585, 5.311, 5.238], [0.814, 10.122, 11.352], [2.98, 5.213, 11.461], [4.741, 8.423, 7.493], [2.957, 7.272, 13.013], [8.992, 8.338, 12.418], [5.104, 2.772, 8.594], [6.295, 8.445, 11.226], [5.697, 9.625, 5.416], [1.774, 3.389, 7.949], [10.393, 5.087, 12.159], [5.662, 4.224, 6.48], [5.208, 5.704, 12.661], [3.788, 7.325, 8.248], [6.64, 9.345, 9.93], [4.342, 4.546, 24.425], [7.842, 9.799, 24.443], [6.092, 1.882, 23.328], [7.842, 0.767, 23.051], [9.541, 7.322, 21.203], [2.82, 1.241, 17.043], [6.094, 8.504, 24.813], [4.343, 3.293, 22.84], [7.846, 8.548, 22.858], [6.282, 9.782, 20.223], [2.6, 7.828, 21.158], [6.09, 5.694, 24.858], [6.089, 0.448, 24.864], [9.582, 7.407, 17.033], [7.88, 4.801, 18.529], [2.279, 10.231, 18.138], [1.42, 6.663, 17.244], [6.084, 6.111, 19.022], [6.07, 7.366, 21.222], [4.342, 0.766, 23.043], [2.529, 3.242, 17.815], [0.963, 3.408, 20.709], [4.342, 9.8, 24.44], [0.842, 0.767, 23.044], [0.842, 4.548, 24.431], [5.688, 0.953, 19.149], [4.345, 8.546, 22.857], [4.447, 8.538, 20.561], [7.841, 4.546, 24.429], [3.99, 3.237, 16.237], [2.592, 0.45, 24.861], [4.29, 10.193, 15.36], [0.908, 2.365, 19.019], [2.564, 4.311, 19.769], [2.594, 7.136, 23.338], [9.589, 3.254, 24.804], [9.326, 9.749, 20.345], [2.791, 5.19, 17.072], [4.186, 3.398, 20.704], [9.525, 6.067, 19.08], [9.595, 8.507, 24.814], [7.78, 8.531, 20.747], [9.792, 2.04, 21.108], [8.887, 5.155, 15.369], [7.843, 6.022, 23.045], [9.592, 1.885, 23.332], [5.695, 4.738, 20.385], [9.594, 7.137, 23.339], [2.594, 5.695, 24.858], [5.488, 5.112, 17.401], [4.219, 6.917, 15.557], [0.212, 5.171, 17.801], [9.919, 4.715, 20.494], [2.594, 3.255, 24.796], [0.838, 3.294, 22.847], [9.593, 0.45, 24.865], [2.592, 1.883, 23.327], [7.842, 3.294, 22.843], [2.237, 8.594, 17.089], [9.592, 5.695, 24.859], [0.844, 6.019, 23.044], [7.136, 7.273, 15.851], [0.843, 8.545, 22.857], [9.857, 0.91, 19.382], [0.842, 9.801, 24.439], [6.093, 7.137, 23.337], [6.091, 3.252, 24.798], [0.712, 8.514, 20.732], [7.898, 1.551, 18.977], [4.227, 2.464, 18.95], [4.344, 6.019, 23.04], [2.592, 8.507, 24.811], [5.901, 4.679, 14.973], [8.755, 6.933, 15.538], [9.274, 7.273, 11.252], [7.82, 3.46, 20.493], [3.989, 10.152, 19.271], [0.96, 2.927, 16.407], [7.77, 7.298, 19.164], [1.211, 10.237, 19.845], [4.556, 7.348, 19.04], [3.209, 4.904, 14.14], [0.152, 0.428, 17.519], [0.728, 10.42, 15.05], [1.056, 6.779, 15.302], [3.13, 1.782, 14.123], [0.676, 7.388, 19.11], [5.841, 2.031, 20.977], [2.587, 2.223, 21.314], [4.44, 5.212, 15.78], [7.173, 3.376, 16.522], [2.489, 8.703, 14.634], [8.927, 1.74, 15.769], [5.877, 1.954, 14.667], [0.136, 1.383, 15.857], [0.7, 4.724, 14.183], [0.503, 2.272, 14.042], [4.486, 1.435, 15.538]]}, "structure_after_r2SCAN": {"cell_angstrom": [10.5, 10.5, 30.0], "elements": "Si O O O O O Si Si Si O O Si O O O O Si O Si O O Si Si O O O Si O O Si O O Si Si O Si O Si O O Si Si Si O O O O O Si O O O O O O O O O Si O O O Si O Si O Si O O O Si O Hf Hf Hf O O O O O O O O O O O O Hf Hf Hf O O Hf Hf Hf O Hf Hf O Hf Hf O O O O O Hf O O O Hf Hf O Hf O O O Hf O Hf O O O O O O O O Hf O O O O O O Hf Hf Hf O Hf O O O O O Mo O La O O O O O O O O O O O O O Mo La La O O Mo La O Mo", "tags": "11100010111010010101100000010100011110001100100101010010101101101001010122221122211221111112112221212121112211112111221221111222221221212221112211111111111111111111111111", "positions_angstrom": [[9.099, 5.622, 11.309], [9.017, 5.148, 9.752], [4.118, 10.242, 9.572], [1.648, 9.165, 5.513], [3.771, 7.743, 5.135], [7.476, 1.032, 5.776], [1.6, 1.938, 13.166], [8.667, 5.42, 8.189], [6.217, 5.487, 11.557], [1.513, 0.471, 12.52], [5.961, 4.164, 10.651], [5.131, 8.196, 5.922], [10.055, 9.438, 12.186], [7.151, 5.95, 8.069], [3.136, 3.356, 7.078], [6.251, 6.908, 10.76], [9.757, 3.975, 6.167], [7.712, 5.271, 12.128], [4.71, 3.02, 7.05], [3.79, 2.774, 10.824], [1.939, 4.113, 9.395], [0.182, 9.459, 6.129], [2.316, 7.725, 5.831], [6.136, 0.165, 7.798], [9.752, 8.157, 5.792], [8.655, 4.036, 7.355], [6.038, 0.501, 6.238], [2.0, 9.228, 10.873], [9.465, 2.635, 5.361], [2.516, 3.78, 10.885], [4.958, 1.707, 6.112], [1.26, 6.576, 5.412], [10.224, 6.617, 5.976], [3.569, 9.047, 10.548], [5.327, 1.577, 17.258], [5.266, 2.793, 10.173], [9.128, 7.758, 13.918], [5.891, 5.716, 7.08], [1.317, 1.88, 8.38], [0.708, 3.971, 6.884], [5.722, 0.083, 9.355], [3.484, 5.899, 12.848], [0.189, 0.71, 8.538], [9.818, 6.382, 7.548], [4.732, 8.93, 11.707], [0.458, 9.828, 7.705], [9.933, 0.17, 5.413], [6.039, 1.369, 10.348], [9.016, 1.282, 6.129], [1.566, 3.009, 11.952], [6.062, 6.858, 5.906], [0.076, 0.403, 10.118], [9.345, 1.273, 7.75], [4.539, 5.926, 7.972], [3.612, 7.615, 9.795], [2.402, 7.455, 7.441], [7.358, 8.801, 12.344], [9.585, 5.311, 5.238], [0.755, 10.128, 11.364], [2.853, 5.204, 11.526], [4.741, 8.423, 7.493], [2.867, 7.357, 13.014], [8.908, 8.328, 12.402], [5.104, 2.772, 8.594], [6.235, 8.464, 11.218], [5.697, 9.625, 5.416], [1.774, 3.389, 7.949], [10.288, 5.097, 12.212], [5.662, 4.224, 6.48], [5.095, 5.714, 12.692], [3.788, 7.325, 8.248], [6.596, 9.344, 9.914], [3.9, 4.842, 24.487], [7.4, 10.095, 24.505], [5.649, 2.178, 23.39], [7.4, 1.063, 23.113], [9.112, 7.61, 21.265], [2.414, 1.452, 17.092], [5.651, 8.801, 24.874], [3.9, 3.59, 22.902], [7.403, 8.844, 22.92], [5.851, 10.048, 20.288], [2.174, 8.104, 21.216], [5.647, 5.99, 24.92], [5.646, 0.744, 24.926], [9.307, 7.488, 17.092], [7.522, 5.068, 18.612], [1.851, 10.432, 18.146], [1.06, 6.864, 17.344], [5.707, 6.356, 19.107], [5.654, 7.633, 21.28], [3.9, 1.062, 23.105], [2.081, 3.488, 17.862], [0.532, 3.697, 20.764], [3.899, 10.097, 24.502], [0.399, 1.064, 23.106], [0.399, 4.844, 24.493], [5.193, 1.198, 19.236], [3.902, 8.842, 22.919], [4.025, 8.776, 20.601], [7.398, 4.842, 24.491], [3.583, 3.435, 16.292], [2.149, 0.747, 24.923], [3.933, 10.393, 15.448], [0.478, 2.646, 19.07], [2.144, 4.608, 19.871], [2.151, 7.432, 23.4], [9.146, 3.55, 24.866], [8.9, 10.032, 20.396], [2.445, 5.402, 17.131], [3.747, 3.683, 20.765], [9.145, 6.31, 19.174], [9.152, 8.803, 24.876], [7.362, 8.807, 20.798], [9.379, 2.297, 21.155], [8.698, 5.216, 15.436], [7.4, 6.318, 23.107], [9.149, 2.181, 23.394], [5.294, 4.99, 20.461], [9.151, 7.434, 23.401], [2.151, 5.991, 24.92], [5.106, 5.261, 17.552], [3.949, 7.067, 15.636], [-0.047, 5.334, 18.046], [9.468, 4.991, 20.634], [2.151, 3.551, 24.858], [0.395, 3.59, 22.908], [9.15, 0.746, 24.927], [2.15, 2.18, 23.389], [7.399, 3.591, 22.905], [1.889, 8.771, 17.125], [9.149, 5.991, 24.92], [0.401, 6.315, 23.106], [6.946, 7.348, 15.743], [0.4, 8.841, 22.919], [9.464, 1.179, 19.418], [0.399, 10.097, 24.501], [5.65, 7.433, 23.399], [5.648, 3.549, 24.86], [0.281, 8.801, 20.786], [7.541, 1.874, 18.964], [3.74, 2.705, 19.029], [3.901, 6.316, 23.102], [2.15, 8.803, 24.873], [5.654, 4.829, 15.139], [8.576, 6.991, 15.536], [9.172, 7.254, 11.244], [7.405, 3.691, 20.548], [3.553, 10.382, 19.315], [0.588, 3.139, 16.381], [7.374, 7.576, 19.216], [0.801, 10.497, 19.869], [4.163, 7.584, 19.09], [3.04, 5.037, 14.194], [-0.22, 0.674, 17.551], [0.47, 10.539, 15.132], [0.762, 6.887, 15.383], [2.869, 1.975, 14.153], [0.278, 7.673, 19.18], [5.398, 2.289, 21.035], [2.144, 2.511, 21.382], [4.166, 5.362, 15.904], [6.928, 3.454, 16.623], [2.26, 8.759, 14.666], [8.621, 1.851, 15.712], [5.563, 2.118, 14.796], [-0.166, 1.529, 15.834], [0.563, 4.799, 14.262], [0.268, 2.347, 14.002], [4.131, 1.636, 15.615]]}, "run_times": ["melt and quench of 2 cells with the learned potential PET-MAD, 64 runs (170 atoms): 2,538 to 6,444 s each on 4 vCPUs (AMD EPYC, Intel Xeon).", "r²SCAN relaxation, 128 runs (170 atoms): 143 to 1,009 s each on 16 vCPUs (AMD EPYC, Intel Xeon).", "HSE06 single point, 4 runs (170 atoms): 505 to 1,265 s each on 16 vCPUs (AMD EPYC, Intel Xeon)."]}